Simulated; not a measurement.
{"step": "Ru(CH2CHCHCH2)(PhEt)* → Ru(CH2CHCHCH2)* + PhEt*", "covered_by": "H*, 20 in the cell, or 11.8 a nm²", "abbreviations": {"PhEt": "ethylbenzene, C8H10"}, "face": "Ru(10-15)", "about": "Part of a network of reactions for the thermal atomic layer deposition of Ru on itself. The slab was cut from the crystal at rev-vdW-DF2's lattice (a = 2.711, c = 4.276 Å), and is 7.2 Å thick, with its lowest 50% of atoms held. It has narrow (0001) terraces, between steps of both close-packed sorts. In rev-vdW-DF2's tests of this slab with Cl, CO and an adatom, a finer k-mesh than the energies' moved an energy of adsorption by up to 0.01 eV (0.6%), a wider cell (where the site was the same) by 0.01 eV (0.6%), and more held layers by 0.13 eV (7.0%), where the percentages are of those energies' mean size.", "method": "Plane-wave PAW DFT in our DFT code. rev-vdW-DF2 made the structures and vibrations, from starts that learned potentials proposed, and r²SCAN+rVV10, optB88-vdW and RPBE are single points on those structures. optB88-vdW is close kin to rev-vdW-DF2, so their agreement shows little. RPBE has no dispersion, so it binds large fragments too weakly, to the slab and to each other. A star marks what is adsorbed. Energies are electronic, with no zero-point energy unless they say so. PET-MAD ran with D3 dispersion. The slab is Ru100, with its lowest 50 atoms held, in a cell of 1.69 nm² by 25 Å, with a dipole correction. Its k-mesh is 2×2 shifted for structures and 2×2 shifted for energies, which are extrapolated from a Gaussian smearing of 0.2 eV. Each energy had a search for lower electronic states. rev-vdW-DF2's also tested for a magnet, and the other methods have spin only where it found one. In a bond or a structure the slab's atoms are marked (s) and the layer's (l), and z is from the slab's highest atom under the layer alone. Atoms count as bonded within 1.22 times the sum of their covalent radii plus 0.1 Å, and hollows of different stacking aren't told apart. Wavenumbers are with the slab held still, so by the reduced mass the stretch of a bond to one of its atoms is too low, by up to about half where that atom is much the lighter. The layer is held still too, so the stretch of a heavy atom's bond to one of its light atoms can be several times too low. The layer's copies are spectators, and whatever the equation names is added to them. Every structure has that same count, which stay whole on the slab but are arranged anew, and its energy is taken against the layer alone, as its own search arranged it, which needn't be the lowest way. What is added can squeeze the spectators into the rest of a small cell, which can cost more than on a wide face at this coverage. Only a metal atom that is added, bare or in a complex, may bond to spectators, and not if one of its ligands is their like. Any other bond to one counts as another species, and so as another step. Whether such a layer would form, or last at a process's temperature, isn't tested here. Each reactant and product is at its lowest found, in a cell of its own with the whole layer. But Ru(CH2CHCHCH2)(PhEt)* was sought by landing the free molecule, so a lower form may lie behind a barrier. A path may pass through such a form, and the values still count from the given one.", "the_layer_alone_in_rev-vdW-DF2": {"copies_by_their_bonds": {"H to 3 Ru": 10, "H to 2 Ru": 10}}, "search": "The learned potential PET-MAD began 32 scans, tried tops in 96 further arrangements of the spectators, and refined the lowest. DFT tried 3 of its lowest paths, and a lower one may exist. Moves between sites, of the spectators too, are taken to be faster than the step.", "known_errors": ["Against 15 barriers of small molecules on Ru, Rh, Ir and NiAl, derived from measurements (three are those of functionals that match molecular beams, one of them RPBE), the mean absolute error was 0.41 eV (46% of the mean size) in rev-vdW-DF2, 0.50 (55%) in r²SCAN+rVV10, 0.35 (39%) in optB88-vdW and 0.16 (18%) in RPBE. On average rev-vdW-DF2 put the 7 from the gas 0.56 eV (77%) too low, the 5 splittings on the surface 0.29 eV (31%) too low and the 3 recombinations 0.28 eV (22%) too high. In rev-vdW-DF2, 29 differences between them of over 0.2 eV (0.87 on average) were 58% off, and 86% had the right sign. So rev-vdW-DF2 missed our pass mark (0.2 eV and 25%, with differences under 50% off and 85% right in sign). RPBE met it. Trends between faces are barely tested. No measured case had a halogen, a precursor or a large ligand, or was on Mo or a silicide.", "In all 26 whole reactions that were checked against tabulated enthalpies (of metal halides, carbonyls and RuO₄), all four methods put the way from the gaseous precursor to the film too far uphill, by a mean 1.6 to 1.9 eV a molecule (47% to 57% of the mean size). Their spread doesn't show this error, and how it's shared among the steps is unknown.", "That check is of clean faces. Among spectators only two values were checked, water's binding among O on Ru and CO's barrier to burning among O on Rh (with 0.44 of a layer, against the measured 0.5), and the mean absolute error was 0.18 eV (20% of the mean size) in rev-vdW-DF2, 0.33 (37%) in r²SCAN+rVV10, 0.18 (21%) in optB88-vdW and 0.27 (30%) in RPBE. These are too few for a pass.", "A lower arrangement may exist. A fragment that is no step's reactant has seldom had such a start.", "Of 161 random states and tops on covered faces, a search twice as long from another seed found one lower by over 0.1 eV for 29 (18%), by 1.12 eV at most, and only a higher one for 25. It found one for 1 of the 2 that had none.", "In 14 random cases with no spin in the narrower cells, VASP's r²SCAN+rVV10 gave the saddles' heights over their two ends within 0.008 eV of this program's on average (1.0% of their mean size), and 0.04 eV at worst."], "outcome": "The top is a saddle that was converged on DFT's forces, with a negative curvature along its mode. DFT relaxations from its two sides gave the structures before and after it. Those could stop at 0.05 eV/Å, so either may be a shelf and no true minimum.", "top_above_the_reactants_eV": {"covered": {"rev-vdW-DF2": 0.19, "r²SCAN+rVV10": 0.2, "optB88-vdW": 0.15, "RPBE": 0.15, "range": "0.05 eV, 29% of their mean size (0.05 eV without RPBE)"}}, "top_above_the_free_molecule_eV": {"covered": {"rev-vdW-DF2": -2.87, "r²SCAN+rVV10": -3.31, "optB88-vdW": -2.67, "RPBE": 0.19, "range": "3.50 eV, 155% of their mean size (0.64 eV without RPBE)", "signs": "differ, but only by RPBE's"}, "clean": {"rev-vdW-DF2": -4.9, "r²SCAN+rVV10": -5.38, "optB88-vdW": -4.8, "RPBE": -2.02}}, "rise_of_the_top_from_the_clean_face_eV": {"rev-vdW-DF2": 2.03, "r²SCAN+rVV10": 2.06, "optB88-vdW": 2.13, "RPBE": 2.21, "range": "0.18 eV, 9% of their mean size (0.10 eV without RPBE)", "signs": "agree"}, "entrance": "PET-MAD pressed the molecule through the layer onto the slab and lifted it off in several ways, and DFT relaxed only the highest point of the lowest one or two, with the height of its centre held and springs that keep its bonds from stretching far, which can raise it. A point whose layer then moved by over 0.8 Å is passed over, so the easiest way in may be lower. It lay 3.3 Å from the slab, and at -0.55 eV against the free molecule in rev-vdW-DF2. So no clear barrier over the gas was seen, but the potential may hide one further in.", "rates": {"about": "By transition-state theory, at kT/h over the highest in free energy of the top and the two sides, with no tunnelling, diffusion or count of equivalent paths. Where two fragments meet, a constant is per site, and is to be multiplied by both coverages. The adsorbate's atoms vibrate harmonically on a rigid slab, with imaginary modes and those under 50 cm⁻¹ raised to that, which understates the entropy of what is loosely bound. They leave out the layer's own vibrations and the entropy of its arrangements. The products apart have no energy here, so no rise to them is counted.", "°C": [200, 300, 400], "forward": {"rev-vdW-DF2_zero_point_change_to_the_top_eV": -0.02, "rev-vdW-DF2_prefactor_over_the_top_at_300_°C_per_s": "1.1e+13", "log10_rate_constant_per_s": {"rev-vdW-DF2": [11.2, 11.6, 11.8], "r²SCAN+rVV10": [11.0, 11.4, 11.7], "optB88-vdW": [11.6, 11.9, 12.1], "RPBE": [11.7, 11.9, 12.1], "range": [0.7, 0.5, 0.4], "range_without_RPBE": [0.6, 0.5, 0.4]}}, "from_the_gas": {"about": "Of an ideal gas that is trapped at every collision, and then either leaves or takes this step, on 15 sites a nm². It assumes a free way to where the path begins, which may be a ready hole in the layer, so the real chance may be orders of magnitude lower.", "collisions_per_site_and_s_at_10_Pa": [5000.0, 4500.0, 4200.0], "log10_chance_per_collision_if_the_way_in_is_free": {"rev-vdW-DF2": [0.0, 0.0, 0.0], "r²SCAN+rVV10": [0.0, 0.0, 0.0], "optB88-vdW": [0.0, 0.0, 0.0], "RPBE": [-7.4, -7.0, -6.7], "range": [7.4, 7.0, 6.7], "range_without_RPBE": [0.0, 0.0, 0.0]}}}, "in_rev-vdW-DF2": {"apart": {"Ru(CH2CHCHCH2)(PhEt)*": "Ru to 5 Ru; C to 1 Ru (×7)"}, "along_the_path": {"before": {"eV_against_the_top_on_the_structures_mesh": -0.16, "parting_Ru1–C26_Å": 2.17, "bonded": "Ru to 5 Ru; C to 1 Ru (×7)"}, "top": {"eV_against_the_top_on_the_structures_mesh": 0.0, "parting_Ru1–C26_Å": 2.4, "bonded": "Ru to 5 Ru; C to 1 Ru (×7)"}, "after": {"eV_against_the_top_on_the_structures_mesh": -0.2, "parting_Ru1–C26_Å": 3.24, "bonded": "Ru to 5 Ru; C to 1 Ru (×8)"}}, "at_the_top": {"bonds_to_the_slab_Å": {"Ru1–Ru(s)": [2.54, 2.58, 2.65, 2.67, 2.67], "C2–Ru(s)": [2.18], "C5–Ru(s)": [2.22], "C7–Ru(s)": [2.29], "C9–Ru(s)": [2.32], "C20–Ru(s)": [2.28], "C22–Ru(s)": [2.38], "C24–Ru(s)": [2.22]}, "own_bonds_Å": {"C2–C5": 1.43, "C5–C7": 1.45, "Ru1–C9": 2.27, "C7–C9": 1.44, "C12–C16": 1.53, "C16–C19": 1.5, "C19–C20": 1.45, "C20–C22": 1.42, "C22–C24": 1.44, "Ru1–C26": 2.4, "C24–C26": 1.44, "C19–C28": 1.39, "C26–C28": 1.44}, "bader_charge_e": -0.34, "bader_charges_e": {"Ru1": 0.18, "C2": -0.17, "C5": -0.09, "C7": -0.1, "C9": -0.2, "C12": 0.03, "C16": 0.05, "C19": 0.01, "C20": -0.09, "C22": -0.09, "C24": -0.11, "C26": -0.12, "C28": -0.06}, "work_function_eV": {"the_layer_alone": 5.53, "with_it": 4.36}, "wavenumbers_cm-1": "108i 43 54 74 86 106 111 116 141 161 173 179 220 245 251 265 315 338 346 380 383 407 475 484 516 569 573 650 683 700 715 743 765 772 791 821 845 857 881 883 894 918 960 977 983 992 1021 1039 1046 1061 1114 1135 1153 1175 1216 1233 1277 1312 1323 1338 1358 1361 1376 1403 1412 1421 1430 1434 1448 1450 1506 2621 2877 2907 2943 2968 3009 3016 3024 3038 3046 3051 3056 3063 3067 3075 3090", "to_the_nearest_spectators_Å": ["H17–H(l) 2.30", "H3–H(l) 2.32", "C20–H(l) 2.32"], "structure_Å": "Ru1 0.00 0.00 0.63; C2 3.57 -3.71 1.74; H3 2.56 -4.14 1.73; H4 4.34 -4.40 2.10; C5 3.77 -2.32 2.03; H6 4.73 -2.02 2.47; C7 2.74 -1.29 2.02; H8 2.97 -0.41 2.62; C9 1.39 -1.52 1.59; H10 0.57 -1.13 2.27; H11 1.16 -2.53 1.26; C12 -2.72 4.46 3.89; H13 -2.27 5.43 3.65; H14 -3.80 4.62 4.03; H15 -2.30 4.12 4.85; C16 -2.48 3.43 2.78; H17 -2.93 3.82 1.84; H18 -3.02 2.50 3.00; C19 -1.04 3.11 2.51; C20 -0.12 4.19 2.20; H21 -0.39 5.19 2.53; C22 1.25 3.92 1.93; H23 1.98 4.73 2.01; C24 1.73 2.57 1.95; H25 2.80 2.41 2.11; C26 0.82 1.51 2.31; H27 1.26 0.66 2.85; C28 -0.56 1.81 2.58; H29 -1.23 1.03 2.96; Ru(s) -0.69 1.05 -1.58; Ru(s) 0.64 -1.36 -1.58; Ru(s) -1.95 -1.16 -0.75; Ru(s) 1.31 2.07 -0.17; Ru(s) 2.54 -0.39 -0.08; Ru(s) 3.95 -2.68 -0.15; Ru(s) 0.07 4.46 -0.06; H(l) -2.98 4.38 -0.39; H(l) 2.22 -5.09 -0.37; H(l) -1.34 5.34 0.59"}}, "doubts": ["Some of these results are doubtful; see the notes after them."], "notes_on_the_results": {"doubts": ["Ru(CH2CHCHCH2)(PhEt)* has a ring that lies on the surface, and holds its Ru by only one carbon, so it's well on the way to splitting.", "Ru(CH2CHCHCH2)(PhEt)* on the clean face has a ring that lies on the slab, and holds its Ru by only one carbon, so it's well on the way to splitting."]}, "run_times": ["a search for a fragment's layers with the learned potential PET-MAD (140 atoms): 1,670 s on 16 vCPUs (AMD EPYC).", "anneals by molecular dynamics, and relaxations with a learned potential, and not DFT (120 atoms): 63 s on one shared H100.", "relaxations with a learned potential, and not DFT (120 atoms): 1 s on one shared H100.", "rev-vdW-DF2 relaxation of a slab in our DFT code, 4 runs (120 atoms): 158 to 213 s each on 16 vCPUs (AMD EPYC).", "rev-vdW-DF2 single point on a slab in our DFT code, with a search for lower electronic states, 4 runs (120 to 149 atoms): 68 to 840 s each on 16 vCPUs (AMD EPYC).", "a search for a fragment's poses with the learned potential PET-MAD (129 atoms): 3,362 s on 16 vCPUs (Intel Xeon).", "a search for a step's saddles with the learned potential PET-MAD, 2 runs (129 to 149 atoms): 2,971 to 3,936 s each on 16 vCPUs (AMD EPYC).", "a search for a fragment's poses among spectators with the learned potential PET-MAD (149 atoms): 2,726 s on 16 vCPUs (Intel Xeon).", "rev-vdW-DF2 search for a saddle and its ends in our DFT code, with the learned potential PET-MAD choosing the steps (149 atoms): 3,996 s on 16 vCPUs (Intel Xeon).", "r²SCAN+rVV10 single point on a slab in our DFT code, with a search for lower electronic states, 2 runs (120 to 149 atoms): 395 to 427 s each on 16 vCPUs (AMD EPYC).", "optB88-vdW single point on a slab in our DFT code, with a search for lower electronic states, 2 runs (120 to 149 atoms): 85 to 138 s each on 16 vCPUs (AMD EPYC, Intel Xeon).", "RPBE single point on a slab in our DFT code, with a search for lower electronic states, 2 runs (120 to 149 atoms): 55 to 63 s each on 16 vCPUs (AMD EPYC).", "rev-vdW-DF2 force constants of an adsorbate by finite differences in our DFT code, 5 runs (149 atoms): 1,517 to 4,876 s each on 16 vCPUs (Intel Xeon)."]}